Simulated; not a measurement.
{"formula": "Ca3Ni2Cu2As4", "space_group": "P-3m1", "property": "band gap", "method": {"name": "HSE06, without phonons or spin–orbit coupling", "program": "dft", "known_error": "In our tests HSE06 closed several narrow gaps, of up to 0.3 eV, and an optical one of 0.75 eV. A zero can also be false where the real crystal has a lower symmetry."}, "structure": {"cell": {"a": 4.04, "c": 14.784}, "sites": [["Ca", "1a", 0, 0, 0], ["Ca", "2c", 0, 0, 0.2784], ["Ni", "2d", "1/3", "2/3", 0.4434], ["Cu", "2d", "1/3", "2/3", 0.8578], ["As", "2d", "1/3", "2/3", 0.1371], ["As", "2d", "1/3", "2/3", 0.597]], "relaxed_in": "r²SCAN", "starting_structure": "a calculated one from the Alexandria database"}, "values": {"band_gap_eV": 0.0}, "ground_state": {"method": "r²SCAN", "program": "dft", "energy_above_hull_meV_per_atom": 37, "band_gap_eV": 0.0, "magnetic_order": "none"}, "run_times": {"this_property": ["HSE06 single point with band energies (11 atoms, 98 k-points, bands at 6 k-points): 41 s on 16 vCPUs (AMD EPYC)."]}}